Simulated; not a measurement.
{"formula": "LaZnSi2", "space_group": "I4_1/amd", "property": "orbital make-up of the electronic states", "method": {"name": "r²SCAN, with Löwdin's projections of the states", "program": "our DFT code", "known_error": "In our tests on 61 crystals, our DFT code and VASP agreed within 0.05 eV on a centre and 1 point on a share nine times in ten, but another choice of orbitals often changes a share by 10 to 60% of itself, and typically moves a centre by 0.1 eV, or by 0.3 for an early metal's d and 0.7 for a metal's p."}, "notes": ["Our DFT code projects the states on free atoms' orbitals, made orthogonal by Löwdin's method, and our own script averages over energy, so counts and shares are approximate.", "A shell's centre is the mean energy of the middle 80% of its filled states, over all its element's atoms, and its marks are the means around their 10% and 90% points. Its count includes its share of the bonds, so a formally empty shell has one too.", "In our tests against measurement (in arXiv:1505.05245 and arXiv:2007.11150), r²SCAN put the d states of Zn and Cd 1.6 to 3.2 eV too high.", "Energies are from the Fermi level, and states are counted down to −12 eV, or −17 for La 5d, Zn 3d and Si 3p. A shell may have gaps between its marks, so its centre is a mean and needn't be a level. Weight in a distant band can pull a mark far out, and the centre too.", "Densities of states are of both spins, and are converged to about 5%, except beside narrow peaks and in dips. Those at the Fermi level are averaged over about 0.1 eV, so beside a steep edge they take in its tail.", "The rest of the states lies in shells that aren't named, such as most elements' outer s, or in no orbital, as between the atoms. Most metals' empty p shells aren't projected on, so their neighbours' counts and shares take in part of that weight.", "The d shell of La is wide enough to take in part of the neighbours' states, so its weight in the filled states and at the Fermi level can be too high.", "The f shell of La is empty in the free atom, so its count is mixed in from other states, and its weight in the filled states and at the Fermi level depends much on the projection."], "structure": {"origin_choice": 2, "cell": {"a": 4.224, "c": 35.661}, "sites": [["La", "8e", 0, 0.25, 0.301], ["Zn", "8e", 0, 0.25, 0.1258], ["Si", "8e", 0, 0.25, 0.7653], ["Si", "8e", 0, 0.25, 0.8308]], "relaxed_in": "r²SCAN", "starting_structure": "a guess, made by putting other elements into another crystal's structure, and relaxing or resizing it with learned potentials"}, "values": {"filled_shells": {"La 5d": {"electrons_per_atom": 2.5, "centre_eV": -2.83, "lower_mark_eV": -8.3, "upper_mark_eV": -0.7}, "La 4f": {"electrons_per_atom": 0.2, "centre_eV": -1.66, "lower_mark_eV": -5.8, "upper_mark_eV": -0.2}, "Zn 3d": {"electrons_per_atom": 9.9, "centre_eV": -7.94, "lower_mark_eV": -8.3, "upper_mark_eV": -7.7}, "Si 3p": {"electrons_per_atom": 3.0, "centre_eV": -3.74, "lower_mark_eV": -8.0, "upper_mark_eV": -1.2}}, "states_at_the_fermi_level_per_eV_per_atom": 0.32, "mean_states_per_eV_per_atom_in_ranges_from_the_fermi_level": {"−1.5 to 0 eV": 0.34, "−0.3 to 0 eV": 0.27, "0 to 0.3 eV": 0.3, "0 to 1.5 eV": 0.52}, "shares_at_the_fermi_level_percent": {"Si 3p": 34, "La 5d": 30, "La 4f": 12, "Zn 3d": 1, "the rest": 23}, "states_at_the_fermi_level_per_eV_per_atom_of_its_element": {"La 5d": 0.39, "La 4f": 0.15, "Zn 3d": 0.011, "Si 3p": 0.22}}, "ground_state": {"method": "r²SCAN", "program": "our DFT code", "energy_above_hull_meV_per_atom": 63, "magnetic_order": "none"}, "notes_on_the_results": {"notes": ["Within 1.5 eV of the Fermi level the density of states, per eV and atom and averaged over about 0.1 eV, is highest (0.69) at +1.45 eV. Within 1.5 eV of the Fermi level it is lowest (0.23) at −0.30 eV."]}, "run_times": {"this_property": ["Our DFT code, r²SCAN single point with density of states (16 atoms, 9×9×9 k-mesh, 16×16×16 k-mesh for the density of states): 57 s on 16 vCPUs (AMD EPYC)."]}}